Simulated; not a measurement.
{"formula": "Sc2C", "space_group": "P-31m", "property": "optical response and colour of a metal", "method": {"name": "r²SCAN", "program": "dft", "known_error": "In our tests on 21 metals, its reflectance near 633 nm missed the measured one by 4 percentage points in the median, but by 19 to 28 in copper, TiN and AuAl₂, and in an earlier test by 38 in VN."}, "notes": ["The spectrum is that of independent particles, without local fields or spin–orbit coupling. The free electrons' damping isn't calculated, but taken as 0.1 eV. The transitions between bands are smeared by 0.1 eV, and their lifetimes, which would smooth peaks and dips, are left out.", "A reflectance is a flat surface's at normal incidence, and the colour is that of its mirror reflection in daylight. They and ε are means over polarisations. The film is free-standing and has that mean ε, and the sunlight is AM1.5G. The sphere is far smaller than the wavelength, and a value for a range is a mean over photon energy.", "These are the figures of the magnetic order that is given, and can change much with that order. The plasma energy and colour can be far off if the moments are false.", "The lowest plasmon is taken as the first energy at which ε₁ rises through zero with an ε₂ under 2, or under 5 if that zero is sharp. The strongest peak of energy loss can lie far higher. Over 8 eV ε₁ often grazes zero, so the plasmon can be many eV wide, and another zero could have counted. Its energy hasn't been tested against measurement."], "caution": "The crystal's structure or ground state is in some doubt; see the notes after the results.", "values": {"unscreened_plasma_energy_of_free_electrons_eV": 1.92, "least_unscreened_plasma_energy_over_polarisations_eV": 1.76, "polarisation_of_plasmon_and_onset": "along c", "lowest_plasmon_eV": 15.21, "interband_onset_eV": null, "reflectance_percent": {"450 nm": 34, "550 nm": 40, "633 nm": 50, "650 nm": 51}, "permittivity_at_633_nm": {"ε1": 0.07, "ε2": 16}, "interband_ε2": {"0.5 eV": 34, "0.75 eV": 21, "1 eV": 13, "1.25 eV": 12, "1.5 eV": 15, "2 eV": 14, "3 eV": 8.5, "5 eV": 7.0}, "colour_CIELAB": {"L*": 70, "a*": 7, "b*": 9, "C*": 11}, "sunlight_absorbed_by_an_opaque_piece_percent": 57, "daylight_through_a_10_nm_film_percent": 40, "width_of_hyperbolic_range_eV": 0.0, "absorption_of_a_small_sphere_in_water_um2_per_um3": {"400 to 700 nm": 19, "700 to 1350 nm": 6.1}, "mean_interband_ε2_from_800_to_2500_nm": 18}, "structure": {"cell": {"a": 5.662, "c": 5.447}, "sites": [["Sc", "6k", 0.3321, 0, 0.2595], ["C", "1a", 0, 0, 0], ["C", "2d", "1/3", "2/3", 0.5]], "relaxed_in": "r²SCAN", "starting_structure": "a calculated one from the Alexandria database"}, "ground_state": {"method": "r²SCAN", "program": "dft", "energy_above_hull_meV_per_atom": 112, "magnetic_order": "ferromagnetic", "kind_of_order_is_decided_in_this_method": false}, "notes_on_the_results": {"notes": ["The free electrons' plasma energy is 1.92 eV (1.8 across c and 2.2 along c). The plasmon is given for light polarised along c, where the crystal conducts best. That polarisation's ε₁ first rises through zero at 0.31 eV, but with an ε₂ of 35 that is too damped to count as a plasmon. The lowest zero that is sharp, or has little loss, is the plasmon at 15.21 eV.", "Up to 8 eV, the mean ε₂ of the transitions between bands has local peaks of 35 at 0.5 eV, 19 at 1.8 eV and 7.8 at 5.9 eV. For light polarised along c, the ε₂ of the transitions between bands is already over 1 at 0.3 eV, the lowest energy that is looked at, so no onset is given. A clear window, in which it stays under 1 just above the plasmon, is looked for only where the plasmon lies under 5 eV.", "At 633 nm, by axis, ε is 1.4 + 16i across c and −2.6 + 17i along c. Depending on the polarisation, it reflects 48% across c and 54% along c, a contrast of 6 points.", "The absorption of a small sphere of it in water has no strong, clear peak between 0.5 and 5 eV, but rises to 52 μm² per μm³ by 5 eV. The sphere's plasmon needs ε₁ near −3.5 and a small ε₂.", "From 1.89 eV to 2.40 eV, ε₁ is negative for one polarisation and positive for another, and that is the widest of several such stretches. But to count as hyperbolic it has to be larger in size than ε₂ in both, and no such range is 0.05 eV wide. Within that stretch it comes nearest at 2.20 eV, where ε is 1.8 + 10i across c and −1.6 + 9.9i along c.", "The remaining notes are on the crystal's structure and ground state.", "The crystal lies 112 meV per atom above another structure of this formula, one built by analogy with a form of Lu₂C, in space group R-3m.", "DFT often gives a metal weak moments that the real one lacks, so this one's may not be real."]}, "run_times": {"this_property": ["r²SCAN single point with independent-particle optics (9 atoms, 9×9×9 k-mesh, 116 bands, k·p interpolation between the k-points, spin-polarised): 50 s on 16 vCPUs (Intel Xeon)."]}}